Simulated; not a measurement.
{"property": "hyperfine couplings of a paramagnetic defect, as ESR and ENDOR would see them", "host": "diamond", "formula": "C", "defect": "O on a site of C next to Sn on a site of C", "symbol": "O_C–Sn_C", "charge": -1, "spin_S": "1/2", "method": "Every coupling is calculated by DFT, and not measured, in the plane-wave PAW program VASP 6.6.1 (a patched build), with the tensors as in Szász, Hornos, Marsman and Gali (Phys. Rev. B 88, 075202). Each is under its method's name: the screened hybrid HSE06; DD-PBE0, an unscreened hybrid with a share of 1/ε∞ = 0.173 of exact exchange (with ε∞ from r²SCAN in our DFT code); the meta-GGA r²SCAN; or the GGA PBEsol. With less exact exchange a trapped carrier tends to spread further. The cell has 216 sites, on r²SCAN's lattice from our DFT code, with the Γ point alone, a cutoff of 400 eV and the PAW files C, O and Sn_d_GW. The starting structure and the spin came from an earlier search over sites, shapes and spins, in r²SCAN and HSE06 in our DFT code. Further HSE06 relaxations in that program led to a lower state, which is the one used here. HSE06 relaxed it at that spin, aiming at forces under 0.05 eV/Å. Each method was then made self-consistent at that one structure and spin, from HSE06's orbitals. The contact term includes VASP's perturbative term for the core's polarisation at C and O, which VASP finds with a GGA's potential in every method. It leaves out the frozen core's polarisation at Sn. The calculation is scalar-relativistic, with no spin–orbit coupling, and so has no g shift and no orbital term. It has no vibrations either. Nuclear spins, moments and abundances are from EasySpin's table, after Stone (IAEA INDC(NDS)-0658 and 0650).", "lab_check": "For nuclei other than transition-metal guests' own, the method passed its check against 73 measured couplings of 45 centres: HSE06's median error in a coupling's size was 7%, with 65 within 30%. DD-PBE0's was 7%, r²SCAN's 10% and PBEsol's 19%. HSE06's median error in 16 measured quadrupole couplings' sizes was 8%, and 58 of 71 centres had the point group of their source's model. Signs weren't checked, and many of the measured values were read from abstracts or from others' tables. Another 8 measured centres have no finished calculation.", "known_error": "In tests in HSE06 on a few centres, the largest coupling of the atom with the most spin changed by up to 7% in a cell twice as large (5 centres, in SiC, AlN, Si₃N₄ and HfO₂), by up to 3% with a higher cutoff and finer grids (9 centres), and by under 1% when relaxed further (10). In the first two of those tests, weaker couplings changed by up to 11% and 6%. All of those were at the Γ point. For five more centres in smaller cells of InGaZnO₄, In₂O₃ and ZnO, three of them at a mean-value point, the higher cutoff and finer grids changed none by over 4%. In narrower gaps the spin reaches further, and the errors are larger: for Se⁺ in Si, in PBEsol, 512 sites on a mesh changed the nearest Si's coupling by about 20%, and a weaker one by over a factor of two. Each PAW file was tested on a few small radicals or free ions, against all-electron X2C in PySCF in the same functional, with the coupling's operator by our own code. Each isotope below has VASP's error in a for the worst test with s-like spin, and for the worst with pure p or d spin, whose a comes from polarisation alone, where there was such a test. Those errors are percentages of the all-electron HSE06 value, and a positive one lies on the side away from zero. With p or d spin, much of r²SCAN's and PBEsol's difference from HSE06 in a is this error in the core's treatment, so b and the atoms' spins compare the functionals more fairly. The field gradients weren't tested in that way. Quadrupole couplings of B, Zn, Ga, Ge and In may be somewhat off. Searching 61 defects again, with three times the random moves, found a lower state at 7 of their 183 stable charges (4%).", "definitions": "Couplings are for H = S·A·I, with the state's whole spin S, and include the sign of the isotope's magnetic moment. The isotropic part a is the contact term. The axial part b is half of the dipolar principal value of largest size, so an axial tensor has a + 2b along its axis and a − b across it. At g = 2, 28.0 MHz splits a line by 1 mT. Vzz is the electric field gradient's principal value of largest size, and η is |Vxx − Vyy|/|Vzz|. In the methods other than HSE06, b and Vzz are from the principal values whose axes lie nearest to HSE06's. An atom's spin is the net spin, in electrons, of all the space that is nearer to it than to any other atom, so a vacancy's is shared among its neighbours. The parts by angular momentum are those within its PAW sphere, which misses much of a diffuse orbital and can take in some of a neighbour's. Places are in Å from the defect's middle. They and the axes are in the Cartesian frame of the primitive cell below. A small v is a vacancy.", "notes": ["Its atoms have moved so far from their sites that its name describes it poorly.", "The O has left its site for the middle of a C–C bond, and the other guest has moved towards the emptied site, so the pair's name fits poorly."], "structure_in_HSE06": {"in_words": "One O lies 0.79 Å from a 4-fold site of C, with 2 C at 1.29 to 1.31 Å and 1 Sn at 2.31 Å. One Sn lies 0.58 Å from a 4-fold site of C, with 6 C at 2.00 to 2.19 Å and 1 O at 2.31 Å. Those two atoms are 2.31 Å apart. Of the host's other atoms, these have drawn apart: C–C from 1.54 to 2.29 Å.", "atoms_as_element_x_y_z_spin": ["O 0.80 -0.21 0.80 0.02", "Sn -0.80 0.21 -0.80 0.00", "C 0.52 1.02 0.52 -0.01", "C 1.70 -0.55 1.70 0.00", "C -2.13 -0.49 -2.13 -0.01", "C -2.14 1.58 -0.09 0.12", "C -0.09 1.58 -2.14 0.12", "C 0.70 -1.32 2.53 0.00", "C 2.53 -1.32 0.70 0.00", "C 0.72 -1.30 -1.24 0.27", "C -1.24 -1.30 0.72 0.27"]}, "spin_on_all_atoms_by_element": {"HSE06": {"C": 0.98, "O": 0.02, "Sn": 0.0}, "DD-PBE0": {"C": 0.98, "O": 0.02, "Sn": 0.0}, "r²SCAN": {"C": 0.98, "O": 0.02, "Sn": 0.0}, "PBEsol": {"C": 0.96, "O": 0.02, "Sn": 0.02}}, "isotopes": {"¹¹⁹Sn": {"I": "1/2", "γ/2π_MHz/T": -15.966, "natural_abundance_percent": 8.59, "tests_on_radicals": {"with s-like spin": {"all_electron_a_in_HSE06_MHz": -4108, "VASP's_error_percent": {"HSE06": -2, "r²SCAN": -3, "PBEsol": 4}}, "with pure p spin": {"all_electron_a_in_HSE06_MHz": -1134, "VASP's_error_percent": {"HSE06": -9, "r²SCAN": -22, "PBEsol": 8}}, "VASP's_error_in_b_in_HSE06_percent": 0}}, "¹⁷O": {"I": "5/2", "γ/2π_MHz/T": -5.774, "Q_barn": -0.0256, "natural_abundance_percent": 0.038, "tests_on_radicals": {"with s-like spin": {"all_electron_a_in_HSE06_MHz": -275, "VASP's_error_percent": {"HSE06": 3, "r²SCAN": 15, "PBEsol": 6}}, "with pure p spin": {"all_electron_a_in_HSE06_MHz": -58.8, "VASP's_error_percent": {"HSE06": 5, "r²SCAN": 69, "PBEsol": 19}}, "VASP's_error_in_b_in_HSE06_percent": 2}}, "¹³C": {"I": "1/2", "γ/2π_MHz/T": 10.708, "natural_abundance_percent": 1.07, "tests_on_radicals": {"with s-like spin": {"all_electron_a_in_HSE06_MHz": 288, "VASP's_error_percent": {"HSE06": 1, "r²SCAN": 9, "PBEsol": 5}}, "with pure p spin": {"all_electron_a_in_HSE06_MHz": 83.2, "VASP's_error_percent": {"HSE06": 5, "r²SCAN": 40, "PBEsol": 19}}, "VASP's_error_in_b_in_HSE06_percent": 3}}}, "about_the_shells": "No symmetry was imposed on the runs. The approximate point group has those of the crystal's operations that keep the nearby atoms within 0.07 Å (0.2 Å in a flexible network, if its bonds match), and the main spins and their couplings within 15%, in HSE06 or on a mesh if one was run. Spins and tensors are averaged over it, since the supercell and its k-point often have less symmetry than the defect. Where they split like nuclei by more than that, the group found is too low. A shell is the nuclei of one element that lie about as far from the defect's middle and whose principal values match within about 5% of the largest, by symmetry or by chance. Its values are their mean, and its place, neighbours and axis are those of one of them. Only the defect's own atoms, those with the most spin and the most strongly coupled are given, and none that lies nearly as close to the defect's image in the next cell. The values are for one frozen structure, whose spin can be gathered on fewer atoms than ESR finds. A real centre that hops or tunnels between like distortions shows their average, and one on another of the host's sites may differ.", "approximate_point_group": "Cs", "shells": [{"nucleus": "¹¹⁹Sn", "count": 1, "role": "the defect's own", "place_Å": "-0.80 0.21 -0.80", "from_the_nearest_atom_with_the_most_spin_Å": 2.19, "neighbours": "6 C at 2.00 to 2.19 Å and 1 O at 2.31 Å", "spin_on_each_atom": {"HSE06": -0.004, "DD-PBE0": 0.002, "r²SCAN": 0.0, "PBEsol": 0.018}, "spin_in_its_sphere_in_HSE06": {"s": -0.017, "p": -0.044, "d": 0.098, "f": 0.005}, "isotropic_a_MHz": {"HSE06": 888, "DD-PBE0": 757, "r²SCAN": 886, "PBEsol": 419}, "axial_b_MHz": {"HSE06": 5.07, "DD-PBE0": 2.2, "r²SCAN": 0.49, "PBEsol": -6.76}, "principal_values_in_HSE06_MHz": [898, 887, 879]}, {"nucleus": "¹⁷O", "count": 1, "role": "the defect's own", "place_Å": "0.80 -0.21 0.80", "from_the_nearest_atom_with_the_most_spin_Å": 2.32, "neighbours": "2 C at 1.29 to 1.31 Å and 1 Sn at 2.31 Å", "spin_on_each_atom": {"HSE06": 0.02, "DD-PBE0": 0.02, "r²SCAN": 0.019, "PBEsol": 0.021}, "spin_in_its_sphere_in_HSE06": {"p": 0.017}, "isotropic_a_MHz": {"HSE06": 1.9, "DD-PBE0": 1.7, "r²SCAN": -0.06, "PBEsol": 1.47}, "core's_part_of_a_in_HSE06_MHz": 3.25, "axial_b_MHz": {"HSE06": -3.51, "DD-PBE0": -3.53, "r²SCAN": -3.36, "PBEsol": -3.48}, "principal_values_in_HSE06_MHz": [6.12, -5.12, 4.7], "axis_of_b_in_HSE06": "0.71 0.00 -0.71", "quadrupole_coupling_eQVzz/h_MHz": {"HSE06": -11.1, "DD-PBE0": -11.1, "r²SCAN": -11.1, "PBEsol": -10.6}, "η_in_HSE06": 0.81}, {"nucleus": "¹³C", "count": 2, "role": "the one with the most spin in HSE06", "place_Å": "0.72 -1.30 -1.24", "neighbours": "3 C at 1.51 to 1.54 Å and 1 Sn at 2.19 Å", "spin_on_each_atom": {"HSE06": 0.271, "DD-PBE0": 0.26, "r²SCAN": 0.254, "PBEsol": 0.227}, "spin_in_its_sphere_in_HSE06": {"s": 0.021, "p": 0.172}, "isotropic_a_MHz": {"HSE06": 112, "DD-PBE0": 104, "r²SCAN": 113, "PBEsol": 83.0}, "core's_part_of_a_in_HSE06_MHz": -35.9, "axial_b_MHz": {"HSE06": 31.4, "DD-PBE0": 30.1, "r²SCAN": 30.2, "PBEsol": 26.0}, "principal_values_in_HSE06_MHz": [175, 81.2, 80.6], "axis_of_b_in_HSE06": "0.60 -0.54 -0.59"}, {"nucleus": "¹³C", "count": 2, "place_Å": "-2.14 1.58 -0.09", "from_the_nearest_atom_with_the_most_spin_Å": 3.13, "neighbours": "3 C at 1.50 to 1.51 Å and 1 Sn at 2.05 Å", "spin_on_each_atom": {"HSE06": 0.121, "DD-PBE0": 0.121, "r²SCAN": 0.123, "PBEsol": 0.118}, "spin_in_its_sphere_in_HSE06": {"s": 0.008, "p": 0.08}, "isotropic_a_MHz": {"HSE06": 43.3, "DD-PBE0": 40.7, "r²SCAN": 45.3, "PBEsol": 34.0}, "core's_part_of_a_in_HSE06_MHz": -17.1, "axial_b_MHz": {"HSE06": 14.7, "DD-PBE0": 14.7, "r²SCAN": 15.3, "PBEsol": 14.1}, "principal_values_in_HSE06_MHz": [72.7, 28.7, 28.4], "axis_of_b_in_HSE06": "0.64 -0.53 -0.56"}, {"nucleus": "¹³C", "count": 2, "place_Å": "0.66 -3.03 -2.93", "from_the_nearest_atom_with_the_most_spin_Å": 2.42, "neighbours": "4 C at 1.52 to 1.55 Å", "spin_on_each_atom": {"HSE06": 0.016, "DD-PBE0": 0.016, "r²SCAN": 0.017, "PBEsol": 0.015}, "spin_in_its_sphere_in_HSE06": {"s": 0.002, "p": 0.011}, "isotropic_a_MHz": {"HSE06": 12.7, "DD-PBE0": 12.2, "r²SCAN": 13.6, "PBEsol": 10.8}, "core's_part_of_a_in_HSE06_MHz": -2.17, "axial_b_MHz": {"HSE06": 2.26, "DD-PBE0": 2.22, "r²SCAN": 2.34, "PBEsol": 2.08}, "principal_values_in_HSE06_MHz": [17.3, 10.6, 10.4], "axis_of_b_in_HSE06": "-0.53 0.59 0.60"}, {"nucleus": "¹³C", "count": 4, "place_Å": "2.46 -1.22 -2.92", "from_the_nearest_atom_with_the_most_spin_Å": 2.42, "neighbours": "4 C at 1.53 to 1.55 Å", "spin_on_each_atom": {"HSE06": 0.014, "DD-PBE0": 0.014, "r²SCAN": 0.015, "PBEsol": 0.013}, "spin_in_its_sphere_in_HSE06": {"s": 0.002, "p": 0.009}, "isotropic_a_MHz": {"HSE06": 11.4, "DD-PBE0": 11.0, "r²SCAN": 12.3, "PBEsol": 9.85}, "core's_part_of_a_in_HSE06_MHz": -1.85, "axial_b_MHz": {"HSE06": 2.04, "DD-PBE0": 1.99, "r²SCAN": 2.1, "PBEsol": 1.84}, "principal_values_in_HSE06_MHz": [15.5, 9.46, 9.34], "axis_of_b_in_HSE06": "0.65 -0.44 -0.62"}, {"nucleus": "¹³C", "count": 2, "place_Å": "1.57 -0.33 -2.05", "from_the_nearest_atom_with_the_most_spin_Å": 1.52, "neighbours": "4 C at 1.52 to 1.55 Å", "spin_on_each_atom": {"HSE06": 0.005, "DD-PBE0": 0.006, "r²SCAN": 0.005, "PBEsol": 0.008}, "spin_in_its_sphere_in_HSE06": {"s": -0.001, "p": 0.001}, "isotropic_a_MHz": {"HSE06": -10.5, "DD-PBE0": -9.61, "r²SCAN": -9.91, "PBEsol": -7.24}, "core's_part_of_a_in_HSE06_MHz": -0.54, "axial_b_MHz": {"HSE06": 1.78, "DD-PBE0": 1.75, "r²SCAN": 1.82, "PBEsol": 1.64}, "principal_values_in_HSE06_MHz": [-12.7, -11.9, -6.97], "axis_of_b_in_HSE06": "-0.48 -0.35 0.80"}, {"nucleus": "¹³C", "count": 2, "place_Å": "1.56 -2.12 -0.24", "from_the_nearest_atom_with_the_most_spin_Å": 1.54, "neighbours": "4 C at 1.54 to 1.58 Å", "spin_on_each_atom": {"HSE06": -0.004, "DD-PBE0": -0.003, "r²SCAN": -0.004, "PBEsol": 0.0}, "spin_in_its_sphere_in_HSE06": {"s": -0.002, "p": -0.006}, "isotropic_a_MHz": {"HSE06": -10.9, "DD-PBE0": -9.87, "r²SCAN": -10.5, "PBEsol": -7.33}, "core's_part_of_a_in_HSE06_MHz": 0.98, "axial_b_MHz": {"HSE06": 0.61, "DD-PBE0": 0.62, "r²SCAN": 0.62, "PBEsol": 0.63}, "principal_values_in_HSE06_MHz": [-11.9, -11.2, -9.7], "axis_of_b_in_HSE06": "0.88 -0.46 -0.08"}], "agreement_between_methods": {"about": "Each is against HSE06. The overlap is 1 − Σ|s − s′|/Σ(|s| + |s′|) over all atoms, and is 1 where their spins are the same. The counts and the mean are over the shells above that have a principal value of 5 MHz or more in HSE06, and the mean is of the changes' sizes, in the principal value whose axis lies nearest to that of HSE06's largest.", "DD-PBE0": {"overlap_of_the_atoms'_spins": 0.98, "shells_with_the_same_sign_of_a": "8 of 8", "same_strongest_shell": true, "mean_change_in_the_largest_principal_value_percent": 7}, "r²SCAN": {"overlap_of_the_atoms'_spins": 0.96, "shells_with_the_same_sign_of_a": "7 of 8", "same_strongest_shell": true, "mean_change_in_the_largest_principal_value_percent": 8}, "PBEsol": {"overlap_of_the_atoms'_spins": 0.91, "shells_with_the_same_sign_of_a": "8 of 8", "same_strongest_shell": true, "mean_change_in_the_largest_principal_value_percent": 23}}, "host_crystal": {"space_group": "Fd-3m", "primitive_cell_Å": ["0.0000 1.7799 -1.7799", "-1.7799 -1.7799 0.0000", "0.0000 1.7799 1.7799"], "supercell_matrix": [[-3, 0, 3], [-3, 0, -3], [-3, -6, -3]], "nearest_image_Å": 10.7}, "run_times": ["a rough start in PBEsol or PBEsol+U, an HSE06 relaxation, and the couplings in HSE06 and then in the three other methods, in VASP (216 atoms): 4,234 s on 16 vCPUs (AMD EPYC)."]}